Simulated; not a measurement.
{"formula": "LiScF4", "space_group": "I4_1/a", "property": "spin–orbit splittings at the band edges", "method": {"name": "r²SCAN with spin–orbit coupling", "program": "dft", "known_error": "In our tests on 11 semiconductors with no atom heavier than tellurium, r²SCAN's split-off energies were typically 5% under the measured ones (in Carrier and Wei, arXiv:cond-mat/0403409), while its gaps are usually too narrow, and its spin splittings have had only one test against measurement (Sakano et al., arXiv:1205.3005)."}, "notes": ["The bands, and so the gap, were made self-consistent with spin–orbit coupling, with no atom moved.", "The crystal has an inversion, which with time reversal keeps every level twofold, so no band's spins are split.", "Coordinates of k are in the reciprocal axes of the conventional cell.", "The remaining notes are on the crystal's structure and ground state.", "The measured crystal that matches it was made under high pressure, and may be only metastable at normal pressure.", "The gap of a halide in r²SCAN is typically 25 to 35% too narrow, by our tests."], "structure": {"origin_choice": 2, "cell": {"a": 4.971, "c": 10.05}, "sites": [["Li", "4a", 0, 0.25, 0.125], ["Sc", "4b", 0, 0.25, 0.625], ["F", "16f", 0.1761, 0.0379, 0.7949]], "relaxed_in": "r²SCAN", "starting_structure": "a measured one from the Crystallography Open Database"}, "values": {"r²SCAN_gap_without_the_coupling_eV": 7.0, "r²SCAN_gap_with_the_coupling_eV": 6.99, "valence_top_at": "Γ", "conduction_bottom_at": "near k = (0.03, 0.33, 1)", "valence_spin_splitting_meV": 0, "valence_spin_splitting_coefficient_α_eV_Å": 0, "conduction_spin_splitting_meV": 0, "conduction_spin_splitting_coefficient_α_eV_Å": 0}, "ground_state": {"method": "r²SCAN", "program": "dft", "energy_above_hull_meV_per_atom": 0, "magnetic_order": "none"}, "notes_on_the_results": {"notes": ["Without the coupling, neither edge is a threefold level that lies clear of the other bands, so no split-off energy is given."]}, "run_times": {"this_property": ["r²SCAN+SOC single point with band energies (12 atoms, 75 k-points, with a search for the band edges over many further k-points): 9 s on 16 vCPUs (AMD EPYC)."]}}